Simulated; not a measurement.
{"formula": "Cs3AuO", "space_group": "P6_3/mmc", "property": "spin–orbit splittings at the band edges", "method": {"name": "r²SCAN with spin–orbit coupling", "program": "dft", "known_error": "In our tests on 11 semiconductors with no atom heavier than tellurium, r²SCAN's split-off energies were typically 5% under the measured ones (in Carrier and Wei, arXiv:cond-mat/0403409), while its gaps are usually too narrow, and its spin splittings have had only one test against measurement (Sakano et al., arXiv:1205.3005)."}, "notes": ["The bands, and so the gap, were made self-consistent with spin–orbit coupling, with no atom moved.", "The crystal has an inversion, which with time reversal keeps every level twofold, so no band's spins are split.", "The remaining notes are on the crystal's structure and ground state.", "In our tests on compounds of Rh, Ir, Pd, Pt or Au with oxygen or a halogen, the gap in r²SCAN+rVV10 was typically 30 to 50% narrower than HSE06's, which may itself be too wide."], "caution": "The crystal's structure or ground state is in some doubt; see the notes after the results.", "values": {"r²SCAN_gap_without_the_coupling_eV": 1.7, "r²SCAN_gap_with_the_coupling_eV": 1.62, "valence_top_at": "K", "conduction_bottom_at": "M", "valence_spin_splitting_meV": 0, "valence_spin_splitting_coefficient_α_eV_Å": 0, "conduction_spin_splitting_meV": 0, "conduction_spin_splitting_coefficient_α_eV_Å": 0}, "structure": {"cell": {"a": 7.7, "c": 6.928}, "sites": [["Cs", "6h", 0.8376, 0.6752, 0.25], ["Au", "2c", "1/3", "2/3", 0.25], ["O", "2a", 0, 0, 0]], "relaxed_in": "r²SCAN+rVV10", "starting_structure": "a measured one from the Crystallography Open Database"}, "ground_state": {"method": "r²SCAN+rVV10", "program": "dft", "energy_above_hull_meV_per_atom": 0, "magnetic_order": "none"}, "notes_on_the_results": {"notes": ["Without the coupling, neither edge is a threefold level that lies clear of the other bands, so no split-off energy is given.", "The remaining notes are on the crystal's structure and ground state.", "Its volume ends 5% smaller than in the measured structure from which it began, which is beyond the usual error."]}, "run_times": {"this_property": ["r²SCAN single point, 2 runs (10 atoms): 8 s (36 k-points) and 15 s (150 k-points) on 4 vCPUs (AMD EPYC).", "r²SCAN single point with band energies, 2 runs (10 atoms, 36 k-points): 17 s (bands at 37 k-points) and 20 s (bands at 21 k-points) on 4 vCPUs.", "r²SCAN+SOC single point with band energies (10 atoms, 36 k-points, with a search for the band edges over many further k-points): 14 s on 16 vCPUs (AMD EPYC).", "Together these used 7.7 vCPU-minutes."]}}